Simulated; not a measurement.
{"formula": "Ba2GaNbO6", "space_group": "Fm-3m", "property": "point defect", "of": {"defect": "Nb vacancy"}, "method": {"name": "DD-RSH-CAM supercell at one k-point, with the atoms held where r²SCAN left them after a search in PBEsol, and corrected for its size", "program": "VASP 6.6.1, with our DFT code for the band gap and the permittivities, and pydefect 0.10.1 for the correction"}, "notes": ["Only the nearest neighbours are listed, so longer bonds may be left out.", "The remaining notes are on the crystal's structure and ground state.", "In a wide-gap oxide of Ti, V, Nb, Ta, Mo or W, the gap in r²SCAN is typically 0 to 15% below the measured edge of absorption, by our tests."], "caution": "Some of these results are doubtful; see the notes after them.", "structure": {"cell": {"a": 8.064}, "sites": [["Ba", "8c", 0.25, 0.25, 0.25], ["Ga", "4a", 0, 0, 0], ["Nb", "4b", 0.5, 0.5, 0.5], ["O", "24e", 0.2516, 0, 0]], "relaxed_in": "r²SCAN", "starting_structure": "a calculated one from the Alexandria database"}, "values": {"host_band_gap_eV": 5.83, "stable_charges": null, "transition_levels": [{"charges": "+3/+2", "above_valence_band_eV": 1.98, "below_conduction_band_eV": 3.85}, {"charges": "+2/0", "above_valence_band_eV": null, "below_conduction_band_eV": null}, {"charges": "0/-2", "above_valence_band_eV": null, "below_conduction_band_eV": null}, {"charges": "-2/-5", "above_valence_band_eV": 2.62, "below_conduction_band_eV": 3.21}]}, "ground_state": {"method": "r²SCAN", "program": "our DFT code", "energy_above_hull_meV_per_atom": 0, "magnetic_order": "none"}, "notes_on_the_results": {"notes": ["Charges from +3 to −5 were calculated, in a supercell of 60 atoms whose images lie 9.9 Å apart. There, at one mean-value k-point, away from Γ, VASP relaxed 67 defect structures with PBEsol, and then, with r²SCAN, the best at each charge that the defect held. A relaxation stops, often at its first step in the second functional, once it is predicted to gain under 4 meV more in the first or 8 meV in the second, and that gain is counted. One that runs out of steps may have up to 50 meV left. The size correction (after Kumagai and Oba) uses a static permittivity of 33.", "VASP then ran DD-RSH-CAM on ten of the defect's structures and on the perfect cell, with the atoms held. Those are the states that were stable in r²SCAN or might become so, and the hybrid hasn't tested any other charge. The valence-band top is the perfect cell's highest level, moved by r²SCAN's step from its k-point to the true top, and the gap of 5.8 eV is DD-RSH-CAM's by our DFT code. DD-RSH-CAM's share of exact exchange falls from 100% at short range to 21% at long range, which is the inverse of the crystal's electronic permittivity, and is half way between at 0.3 Å. Where a band edge is made of d levels whose shell isn't full, DD-RSH-CAM's gap can be far too wide: by 1 to 3 eV in the monoxides from MnO to NiO (Liu et al., 2020, J. Phys.: Condens. Matter 32, 015502). In our tests it is 0.7 eV too wide in TiO₂, whose shell is empty, and in LiCoO₂, whose cobalt has no moment, it is 6.5 eV where HSE06 gives 4.2.", "The study in r²SCAN has these doubts. The closed shell at a charge of +1 came out unstable beside a stable open one, from whose structure it wasn't started. So a lower form or spin of it may have been missed, and its energy and levels aren't settled. With the Fermi level at the conduction-band bottom, Ga on Nb's site and a distant vacancy of Ga together may cost less, so there this vacancy may turn into such a pair. The hybrid ran only on its structures, so a level beside a charge of +1 isn't settled here either.", "At a charge of −1 its lowest structure was run only without spin, between two states that have spin. So a lower state there may have been missed, and the level that skips it isn't settled.", "A hybrid can put a charge's structures and spins in another order than r²SCAN does, and tends to favour bonds between anions. So any other one that r²SCAN had relaxed was to be repeated too, if by r²SCAN's differences of energy it would come within 0.2 eV of being stable in DD-RSH-CAM, or within 0.8 eV where it has more such bonds than r²SCAN's choice. That added two runs, at a charge of +3 and −1. For the charge of +3, a state with one more such bond lies 0.90 eV below the first one that DD-RSH-CAM ran, and takes its place. r²SCAN had put it about as low as its own choice.", "As the Fermi level rises through the gap, the defect's charge seems to go from +3 to +2, then 0, then −2, then −5. (+3/+2) lies 1.98 eV above the valence-band top and 3.85 eV below the conduction-band bottom. (+2/0) isn't settled, and came out 2.09 eV above the valence-band top and 3.74 eV below the conduction-band bottom. It takes more than one electron at once (negative U), and there the charge +1 lies 0.36 eV higher. (0/−2) isn't settled, and came out 2.42 eV above the valence-band top and 3.42 eV below the conduction-band bottom. It takes more than one electron at once, but there the charge −1 lies 0.01 eV higher, so near that a negative U isn't shown. (−2/−5) lies 2.62 eV above the valence-band top and 3.21 eV below the conduction-band bottom. It takes more than one electron at once, but a charge between may be stable, so a negative U isn't shown.", "At a charge of −5, its 6 nearest O (at first 2.00 Å away) move about 0.25 Å outwards. At a charge of −2, with one unpaired electron and 93% of the atoms' spin on two O, its 6 nearest O (at first 2.00 Å away) move by up to 0.3 Å outwards and 0.6 Å inwards, and two O have formed a bond of 1.35 Å. At a charge of 0, with one unpaired electron and 92% of the atoms' spin on three O, one O atom nearby moves 1.6 Å, into the empty site, and then has 2 O at 1.38 Å. At a charge of +2, with one unpaired electron and 85% of the atoms' spin on two O, one O atom nearby moves 1.6 Å, and then has 2 O at 1.41 to 1.46 Å, while one other O atom moves 1.3 Å, and 5 atoms have between them formed 3 O–O bonds of 1.38 to 1.46 Å. At a charge of +3, one O atom nearby moves 1.7 Å, and then has 2 O at 1.47 Å, while one other O atom moves 1.7 Å, and 6 atoms have between them formed 4 O–O bonds of 1.47 Å.", "At a charge of 0, DD-RSH-CAM leaves a force of 2.7 eV/Å, net of any in the perfect cell, on an atom, so that state might gain up to some tenths of an eV by relaxing.", "Where this defect's charge is +3, +2 or +1, an atom has left its site, or a carrier lies some way off, so the defect has no clear centre. The size correction's point charge is then put at whichever of several places, among the defect's parts, makes the correction largest. One point charge describes so extended a defect only roughly, so those energies and their levels are less sure.", "At a charge of −3 or above, the vacancy's holes can bond the anions around it in many ways. So further starting structures brought those anions together, or moved one towards the empty site. The most promising new structures, if any, were also relaxed in r²SCAN, and count where it finds them clearly lower. A still lower one isn't ruled out. At a charge of −5 the correction for the cell's size is 2.9 eV. It takes the charge as a point, and hasn't been tested here at so high a charge, so what rests on that state is less sure than usual.", "Separate calculations, on this crystal or similar ones, suggest that, at a charge of −3, −4 or −5, the vacancy may have a lower structure than this search found, in which an atom of another element has left its own site for the empty one. So the values that this is estimated to change most aren't given, and others may be off by some tenths of an eV. The other values and notes are for the structures that were found, which may persist behind a barrier that wasn't calculated."], "on_the_method": {"known_error": "This sort of defect wasn't checked systematically, but donors' levels deeper than 0.1 eV were 0.4 eV from measured ones on average, and anion vacancies' 0.2 eV."}}, "run_times": {"this_property": ["Our DFT code, r²SCAN DFPT permittivity and Born charges with their ground state (10 atoms, 4×4×4 k-mesh, further k-points of its own for the field's response): 11 s on 4 vCPUs (AMD EPYC).", "Our DFT code, RPA@r²SCAN dielectric matrix at one q-point with its ground state (10 atoms, 4 k-points, 1,177 empty bands, 150 eV screening cutoff): 5 s on 16 vCPUs (AMD EPYC).", "Our DFT code, DD-RSH-CAM single point (10 atoms, 4×4×4 k-mesh): 13 s on 16 vCPUs (Intel Xeon).", "Our DFT code, DD-RSH-CAM's screened stand-in single point with band energies (10 atoms, 4×4×4 k-mesh, bands at 1 k-point): 14 s on 16 vCPUs (AMD EPYC).", "Our DFT code, r²SCAN single point (10 atoms, 4×4×4 k-mesh): 5 s on 4 vCPUs (Intel Xeon).", "Our DFT code, HSE06 single point with band energies (10 atoms, 4×4×4 k-mesh, bands at 1 k-point): 11 s on 16 vCPUs (AMD EPYC).", "Our DFT code, r²SCAN single point with band energies (10 atoms, 5×5×5 k-mesh, bands at 4 k-points): 5 s on 4 vCPUs (Intel Xeon).", "Our DFT code, r²SCAN DFPT Γ-point phonons, permittivity and Born charges with their ground state (10 atoms, 4×4×4 k-mesh, further k-points of its own for the field's response): 54 s on 4 vCPUs (Intel Xeon).", "pydefect, finite-size charge corrections, 97 runs: 1 to 3 s each on 4 vCPUs, summing to 3.6 min.", "Its runs, timed or not, include those on the perfect crystal, and the semilocal search for the defect's structures."]}}